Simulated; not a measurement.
{"material": "amorphous Ti₀.₆Si₀.₄O₂ on InGaAs₂", "family": "amorphous insulators on silicon, germanium and other cubic channels", "design": {"channel": "InGaAs2", "host": "Ti", "guest": "Si", "share": 0.4, "nitrogen": 0}, "what": "one cell of amorphous Ti₀.₆Si₀.₄O₂", "formula": "Ti21O70Si14", "method": "Quenched from the melt with the learned potential PET-MAD, which also gave the vibrations, and relaxed with its cell in r²SCAN (our DFT code). The gap with vibrations is from one snapshot, so its difference from the gap at rest is noisy. A gap is at Γ. It passes over one filled level for every 20 anions, and up to as many empty ones that are spread over fewer than ten atoms. The optical permittivity is from r²SCAN in VASP.", "check_against_measurements": {"summary": "This method failed its check, against internal photoemission from one group on 12 channels and photoemission from seven groups on silicon. Between channels, a change in the insulator's conduction edge over the channel's valence edge was 0.68 eV off (root mean square), where 0.5 was allowed and predicting no change gives 0.70. A change of insulator was 0.69 eV off for electrons, against 0.64, and 0.87 for holes, against 0.92. Without silica, both were about twice as far off as predicting no change. Against internal photoemission, the conduction edges of insulators other than silica lay 0.5 eV too low on silicon, on average, and 0.5 eV too high on germanium. Barriers for holes were 0.7 eV too high on average, and Al₂O₃'s and HfO₂'s on silicon 0.9 to 2.3 eV too high. Nine of the alloy channels weren't compared, SiGe among them. The channel's gap, which the barrier for electrons subtracts, is unchecked, as are the density, the permittivity and the bonds.", "properties": {}}, "caveats": ["By our own rule, a cell is partly crystallised if its cations' strongest Bragg peak is over half a perfect crystal's. Glassy ones have 0.15 to 0.4 of it, and some lie between.", "The hybrid's gaps of these glasses can miss those of real films by about 2 eV either way. Silica's is 9.9 eV against a measured 8.9 (Afanas'ev and Stesmans, 2000)."], "quench_ps": 13.8, "partly_crystallised": false, "density_g_cm3": 2.694, "optical_permittivity_zz": 3.2, "gap_ev": {"r2scan": 3.737, "hse06": 4.976, "dielectric_dependent_pbe0": 6.387, "dielectric_dependent_pbe0_with_vibrations": 6.226}, "cations": {"Si": {"anions_around": 4.0, "median_bond_angstrom": 1.618}, "Ti": {"anions_around": 5.048, "median_bond_angstrom": 1.87}}, "largest_force_left_ev_angstrom": 0.054, "structure_from_learned_potential": {"lattice_angstrom": [[11.599, 0.0, 0.0], [0.0, 11.599, 0.0], [0.0, 0.0, 11.599]], "sites_fractional": [["O", 0.1296, 0.6395, 0.6578], ["Si", 0.1198, 0.6389, 0.5163], ["Ti", 0.1846, 0.8198, 0.3208], ["O", 0.6287, 0.4926, 0.0272], ["Si", 0.3401, 0.8789, 0.6822], ["Si", 0.8907, 0.1389, 0.314], ["O", 0.8009, 0.8919, 0.5577], ["O", 0.6204, 0.0618, 0.7955], ["O", 0.1728, 0.3928, 0.2182], ["O", 0.364, 0.8165, 0.2771], ["O", 0.804, 0.1021, 0.2093], ["O", 0.3961, 0.259, 0.1554], ["O", 0.59, 0.0574, 0.5635], ["Ti", 0.9739, 0.4709, 0.7874], ["O", 0.0607, 0.9395, 0.9605], ["Ti", 0.2639, 0.2078, 0.4664], ["Si", 0.2608, 0.6329, 0.7064], ["Ti", 0.0605, 0.0999, 0.9646], ["Si", 0.7984, 0.148, 0.0775], ["Si", 0.4651, 0.0312, 0.509], ["O", 0.8639, 0.0653, 0.4284], ["O", 0.5595, 0.9021, 0.2111], ["O", 0.024, 0.6192, 0.8879], ["O", 0.8076, 0.2889, 0.0766], ["O", 0.4118, 0.8835, 0.8022], ["Si", 0.5925, 0.0435, 0.9315], ["Ti", 0.3513, 0.4949, 0.5095], ["O", 0.5386, 0.6605, 0.8821], ["O", 0.393, 0.4837, 0.2342], ["Ti", 0.6654, 0.5349, 0.17], ["O", 0.8397, 0.4976, 0.9126], ["O", 0.1807, 0.7515, 0.4595], ["O", 0.3974, 0.6201, 0.4231], ["O", 0.5957, 0.7961, 0.4436], ["O", 0.0217, 0.1117, 0.2681], ["Ti", 0.1156, 0.5305, 0.1795], ["O", 0.1441, 0.9015, 0.1663], ["Ti", 0.318, 0.3477, 0.2576], ["Ti", 0.3841, 0.6381, 0.2738], ["O", 0.2249, 0.6481, 0.2347], ["O", 0.1495, 0.1805, 0.5677], ["O", 0.9099, 0.106, 0.0048], ["O", 0.1284, 0.4246, 0.8082], ["Ti", 0.3515, 0.1506, 0.0532], ["Ti", 0.6281, 0.7875, 0.2931], ["O", 0.3235, 0.3514, 0.4276], ["O", 0.1691, 0.7427, 0.0128], ["O", 0.3838, 0.1421, 0.535], ["O", 0.7806, 0.7773, 0.2982], ["Ti", 0.1672, 0.0594, 0.2355], ["O", 0.194, 0.5187, 0.0188], ["O", 0.2588, 0.6379, 0.8436], ["O", 0.6831, 0.1075, 0.0147], ["O", 0.1895, 0.5266, 0.474], ["O", 0.0615, 0.2846, 0.0006], ["Ti", 0.9156, 0.3651, 0.9954], ["O", 0.6068, 0.2521, 0.6848], ["Si", 0.7835, 0.3801, 0.3821], ["Ti", 0.9218, 0.7225, 0.2479], ["O", 0.2231, 0.9547, 0.6884], ["O", 0.5602, 0.6509, 0.2306], ["O", 0.185, 0.1095, 0.0727], ["Ti", 0.8829, 0.6326, 0.9955], ["O", 0.0918, 0.126, 0.8149], ["O", 0.3273, 0.5204, 0.662], ["O", 0.3561, 0.0244, 0.1725], ["O", 0.6243, 0.7998, 0.7024], ["O", 0.4982, 0.438, 0.5482], ["O", 0.462, 0.0123, 0.3726], ["O", 0.9159, 0.4941, 0.6451], ["Si", 0.0829, 0.8429, 0.0557], ["Ti", 0.5463, 0.8092, 0.8373], ["Ti", 0.1149, 0.0666, 0.6724], ["O", 0.9262, 0.334, 0.8338], ["O", 0.6532, 0.4879, 0.7498], ["O", 0.7674, 0.6919, 0.9162], ["O", 0.9853, 0.0068, 0.615], ["O", 0.763, 0.6389, 0.5573], ["O", 0.326, 0.7436, 0.6566], ["O", 0.7154, 0.352, 0.5001], ["O", 0.8658, 0.2742, 0.3414], ["O", 0.9641, 0.7659, 0.0882], ["O", 0.4664, 0.0935, 0.9656], ["Ti", 0.6227, 0.3936, 0.6217], ["Si", 0.6508, 0.1213, 0.6733], ["Si", 0.1577, 0.6287, 0.9355], ["Ti", 0.6946, 0.7809, 0.5661], ["O", 0.2962, 0.2661, 0.9456], ["O", 0.2041, 0.9693, 0.362], ["O", 0.0044, 0.5892, 0.2665], ["O", 0.6994, 0.4243, 0.2771], ["O", 0.601, 0.9048, 0.9486], ["O", 0.2429, 0.1872, 0.3123], ["Si", 0.858, 0.019, 0.5596], ["Si", 0.4315, 0.9415, 0.2554], ["O", 0.9825, 0.653, 0.4953], ["O", 0.0204, 0.8135, 0.3133], ["Si", 0.8794, 0.5668, 0.5308], ["O", 0.7985, 0.6136, 0.1395], ["Ti", 0.6631, 0.5633, 0.8849], ["Ti", 0.1826, 0.3666, 0.942], ["O", 0.9814, 0.4888, 0.0742], ["O", 0.7865, 0.1063, 0.6431], ["O", 0.8647, 0.4875, 0.4179], ["O", 0.414, 0.9213, 0.5734]]}, "structure_after_r2scan": {"lattice_angstrom": [[11.652, 0.597, -0.096], [0.597, 12.015, -0.194], [-0.096, -0.194, 11.122]], "sites_fractional": [["O", 0.1422, 0.6395, 0.6496], ["Si", 0.1251, 0.6545, 0.5071], ["Ti", 0.1989, 0.8303, 0.3313], ["O", 0.6231, 0.4812, 0.0078], ["Si", 0.357, 0.8629, 0.6936], ["Si", 0.9004, 0.1397, 0.3082], ["O", 0.8202, 0.8856, 0.5245], ["O", 0.6193, 0.0895, 0.7997], ["O", 0.1689, 0.3866, 0.204], ["O", 0.3721, 0.8112, 0.2813], ["O", 0.7993, 0.1181, 0.2103], ["O", 0.3991, 0.2401, 0.1802], ["O", 0.5857, 0.0167, 0.5745], ["Ti", 0.9548, 0.481, 0.8219], ["O", 0.0269, 0.9507, 0.982], ["Ti", 0.2553, 0.1946, 0.4791], ["Si", 0.2681, 0.6235, 0.7133], ["Ti", 0.0405, 0.1013, 0.972], ["Si", 0.7694, 0.1721, 0.081], ["Si", 0.462, 0.9991, 0.5132], ["O", 0.8811, 0.0701, 0.4252], ["O", 0.5582, 0.8686, 0.1889], ["O", 0.0092, 0.63, 0.8998], ["O", 0.7671, 0.308, 0.086], ["O", 0.4528, 0.8808, 0.7966], ["Si", 0.5805, 0.064, 0.9334], ["Ti", 0.3618, 0.4859, 0.4818], ["O", 0.5728, 0.6777, 0.8742], ["O", 0.3557, 0.4793, 0.2817], ["Ti", 0.676, 0.5249, 0.1536], ["O", 0.8027, 0.5692, 0.8735], ["O", 0.1885, 0.7626, 0.474], ["O", 0.4055, 0.6288, 0.4386], ["O", 0.6077, 0.7766, 0.4154], ["O", 0.0239, 0.0995, 0.2463], ["Ti", 0.1609, 0.5449, 0.2419], ["O", 0.1506, 0.896, 0.1708], ["Ti", 0.3037, 0.3286, 0.2726], ["Ti", 0.3978, 0.6386, 0.2854], ["O", 0.2383, 0.6739, 0.2424], ["O", 0.142, 0.1639, 0.5756], ["O", 0.8774, 0.1438, 0.9878], ["O", 0.1041, 0.4178, 0.8523], ["Ti", 0.3374, 0.1527, 0.0587], ["Ti", 0.6473, 0.7586, 0.261], ["O", 0.3012, 0.3368, 0.4491], ["O", 0.1602, 0.7549, 0.9907], ["O", 0.3769, 0.1129, 0.5398], ["O", 0.7932, 0.7906, 0.2948], ["Ti", 0.1773, 0.051, 0.2302], ["O", 0.1691, 0.5386, 0.0551], ["O", 0.2461, 0.596, 0.8507], ["O", 0.6501, 0.1344, 0.031], ["O", 0.1838, 0.5474, 0.4263], ["O", 0.0421, 0.2598, 0.0211], ["Ti", 0.8929, 0.3277, 0.9892], ["O", 0.6007, 0.2309, 0.6294], ["Si", 0.8212, 0.3876, 0.3856], ["Ti", 0.942, 0.7413, 0.2677], ["O", 0.2392, 0.9475, 0.7075], ["O", 0.5569, 0.6241, 0.2246], ["O", 0.1852, 0.0943, 0.064], ["Ti", 0.858, 0.6805, 0.9852], ["O", 0.0753, 0.1145, 0.8186], ["O", 0.3382, 0.5196, 0.6399], ["O", 0.3554, 0.0129, 0.1733], ["O", 0.6604, 0.8129, 0.6898], ["O", 0.5055, 0.4183, 0.49], ["O", 0.4764, 0.9876, 0.3709], ["O", 0.9432, 0.5216, 0.6644], ["Si", 0.0738, 0.8469, 0.0609], ["Ti", 0.5989, 0.8214, 0.8403], ["Ti", 0.1181, 0.0495, 0.6756], ["O", 0.8784, 0.3537, 0.83], ["O", 0.6219, 0.4626, 0.7268], ["O", 0.7786, 0.7828, 0.9187], ["O", 0.997, 0.9861, 0.6122], ["O", 0.778, 0.6424, 0.5427], ["O", 0.3324, 0.7338, 0.6993], ["O", 0.746, 0.3628, 0.5009], ["O", 0.8936, 0.273, 0.3388], ["O", 0.964, 0.7778, 0.1018], ["O", 0.4442, 0.105, 0.9512], ["Ti", 0.6203, 0.3717, 0.5925], ["Si", 0.648, 0.1048, 0.6615], ["Si", 0.1444, 0.6277, 0.9467], ["Ti", 0.7143, 0.7872, 0.5416], ["O", 0.2633, 0.281, 0.9926], ["O", 0.2165, 0.9746, 0.3715], ["O", 0.0152, 0.5963, 0.2472], ["O", 0.7397, 0.4489, 0.2824], ["O", 0.6091, 0.9333, 0.9546], ["O", 0.2302, 0.1847, 0.3156], ["Si", 0.8706, 0.0049, 0.5486], ["Si", 0.4373, 0.9229, 0.25], ["O", 0.986, 0.6637, 0.4857], ["O", 0.0319, 0.8312, 0.331], ["Si", 0.9034, 0.5722, 0.5365], ["O", 0.76, 0.6401, 0.124], ["Ti", 0.6503, 0.5424, 0.8632], ["Ti", 0.1358, 0.3788, 0.0061], ["O", 0.9512, 0.457, 0.0206], ["O", 0.7846, 0.0814, 0.6385], ["O", 0.9111, 0.4733, 0.4339], ["O", 0.4106, 0.8912, 0.565]]}, "run_times": ["r²SCAN and HSE06 on the channel's crystal in our DFT code (8 atoms): 279 s on 16 vCPUs (AMD EPYC).", "melt, quench and vibrations of the glass with PET-MAD, 6 runs (105 atoms): 3,016 to 3,149 s each on 4 vCPUs (AMD EPYC).", "r²SCAN relaxation of the glass in our DFT code, 6 runs (105 atoms): 225 to 812 s each on 16 vCPUs (AMD EPYC, Intel Xeon).", "levels of the glass in our DFT code, once with HSE06 and twice with dielectric-dependent PBE0, 6 runs (105 atoms): 251 to 456 s each on 16 vCPUs (AMD EPYC, Intel Xeon).", "melt and quench of the insulator on the channel with PET-MAD, 10 runs (250 atoms): 1,207 to 1,949 s each on 16 vCPUs (AMD EPYC).", "r²SCAN relaxation of the stack in our DFT code, 10 runs (250 atoms): 204 to 811 s each on 16 vCPUs (AMD EPYC, Intel Xeon)."]}